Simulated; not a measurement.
{"formula": "Hf3Zr2Rh3", "space_group": "Immm", "property": "orbital make-up of the electronic states", "method": {"name": "r²SCAN, with Löwdin's projections of the states", "program": "our DFT code", "known_error": "In our tests on 61 crystals, our DFT code and VASP agreed within 0.05 eV on a centre and 1 point on a share nine times in ten, but another choice of orbitals often changes a share by 10 to 60% of itself, and typically moves a centre by 0.1 eV, or by 0.3 for an early metal's d and 0.7 for a metal's p."}, "notes": ["Our DFT code projects the states on free atoms' orbitals, made orthogonal by Löwdin's method, and our own script averages over energy, so counts and shares are approximate.", "A shell's centre is the mean energy of the middle 80% of its filled states, over all its element's atoms, and its marks are the means around their 10% and 90% points. Its count includes its share of the bonds, so a formally empty shell has one too.", "Energies are from the Fermi level, and states are counted down to −12 eV, or −17 for Hf 5d and Zr 4d. A shell may have gaps between its marks, so its centre is a mean and needn't be a level. Weight in a distant band can pull a mark far out, and the centre too.", "Densities of states are of both spins, and are converged to about 5%, except beside narrow peaks and in dips. Those at the Fermi level are averaged over about 0.1 eV, so beside a steep edge they take in its tail.", "The rest of the states lies in shells that aren't named, such as most elements' outer s, or in no orbital, as between the atoms. Most metals' empty p shells aren't projected on, so their neighbours' counts and shares take in part of that weight.", "These states are calculated without spin–orbit coupling, which would split Hf 5d."], "structure": {"cell": {"a": 3.438, "b": 4.571, "c": 18.704}, "sites": [["Hf", "2a", 0, 0, 0], ["Hf", "4j", 0.5, 0, 0.382], ["Zr", "4i", 0, 0, 0.2431], ["Rh", "2c", 0.5, 0.5, 0], ["Rh", "4j", 0.5, 0, 0.1164]], "relaxed_in": "r²SCAN", "starting_structure": "a calculated one from the Alexandria database"}, "values": {"filled_shells": {"Hf 5d": {"electrons_per_atom": 2.8, "centre_eV": -2.9, "lower_mark_eV": -4.8, "upper_mark_eV": -0.6}, "Zr 4d": {"electrons_per_atom": 3.2, "centre_eV": -1.74, "lower_mark_eV": -3.8, "upper_mark_eV": -0.3}, "Rh 4d": {"electrons_per_atom": 8.3, "centre_eV": -3.33, "lower_mark_eV": -4.7, "upper_mark_eV": -1.9}}, "states_at_the_fermi_level_per_eV_per_atom": 0.57, "mean_states_per_eV_per_atom_in_ranges_from_the_fermi_level": {"−1.5 to 0 eV": 0.66, "−0.3 to 0 eV": 0.59, "0 to 0.3 eV": 0.67, "0 to 1.5 eV": 1.09}, "shares_at_the_fermi_level_percent": {"Hf 5d": 35, "Zr 4d": 32, "Rh 4d": 20, "the rest": 14}, "states_at_the_fermi_level_per_eV_per_atom_of_its_element": {"Hf 5d": 0.53, "Zr 4d": 0.72, "Rh 4d": 0.29}}, "ground_state": {"method": "r²SCAN", "program": "our DFT code", "energy_above_hull_meV_per_atom": 45, "magnetic_order": "none"}, "notes_on_the_results": {"notes": ["Within 1.5 eV of the Fermi level the density of states, per eV and atom and averaged over about 0.1 eV, is highest (1.32) at +1.05 eV. Within 1.5 eV of the Fermi level it is lowest (0.54) at −0.60 eV."]}, "run_times": {"this_property": ["Our DFT code, r²SCAN single point with density of states (8 atoms, 11×11×11 k-mesh, 19×19×19 k-mesh for the density of states): 73 s on 16 vCPUs (AMD EPYC)."]}}